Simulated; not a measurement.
{"formula": "Mn3PdPt4", "space_group": "Cmmm", "property": "orbital make-up of the electronic states", "method": {"name": "r²SCAN, with Löwdin's projections of the states", "program": "our DFT code", "known_error": "In our tests on 61 crystals, our DFT code and VASP agreed within 0.05 eV on a centre and 1 point on a share nine times in ten, but another choice of orbitals often changes a share by 10 to 60% of itself, and typically moves a centre by 0.1 eV, or by 0.3 for an early metal's d and 0.7 for a metal's p."}, "notes": ["Our DFT code projects the states on free atoms' orbitals, made orthogonal by Löwdin's method, and our own script averages over energy, so counts and shares are approximate.", "A shell's centre is the mean energy of the middle 80% of its filled states, over all its element's atoms, and its marks are the means around their 10% and 90% points. Its count includes its share of the bonds, so a formally empty shell has one too.", "Energies are from the Fermi level, and states are counted down to −12 eV. A shell may have gaps between its marks, so its centre is a mean and needn't be a level. Weight in a distant band can pull a mark far out, and the centre too.", "Densities of states are of both spins, and are converged to about 5%, except beside narrow peaks and in dips. Those at the Fermi level are averaged over about 0.1 eV, so beside a steep edge they take in its tail.", "The rest of the states lies in shells that aren't named, such as most elements' outer s, or in no orbital, as between the atoms. Most metals' empty p shells aren't projected on, so their neighbours' counts and shares take in part of that weight.", "These states are calculated without spin–orbit coupling, which would split Pt 5d.", "The remaining notes are on the crystal's structure and ground state.", "r²SCAN can give a metal moments that are too large, or that the real one lacks, and can choose the wrong order.", "r²SCAN's large moments on Mn made several metals' volumes over 5% too large in our tests."], "structure": {"cell": {"a": 7.631, "b": 7.876, "c": 3.941}, "sites": [["Mn", "2a", 0, 0, 0], ["Mn", "4j", 0, 0.261, 0.5], ["Pd", "2b", 0.5, 0, 0], ["Pt", "4e", 0.25, 0.25, 0], ["Pt", "4h", 0.2371, 0, 0.5]], "relaxed_in": "r²SCAN", "starting_structure": "a calculated one from the Open Quantum Materials Database"}, "values": {"filled_shells": {"Mn 3d": {"electrons_per_atom": 5.5, "centre_eV": -3.06, "lower_mark_eV": -5.1, "upper_mark_eV": -1.1}, "Pd 4d": {"electrons_per_atom": 9.3, "centre_eV": -2.94, "lower_mark_eV": -5.4, "upper_mark_eV": -0.8}, "Pt 5d": {"electrons_per_atom": 9.1, "centre_eV": -3.29, "lower_mark_eV": -5.5, "upper_mark_eV": -1.0}}, "states_at_the_fermi_level_per_eV_per_atom": 0.46, "mean_states_per_eV_per_atom_in_ranges_from_the_fermi_level": {"−1.5 to 0 eV": 1.0, "−0.3 to 0 eV": 0.55, "0 to 0.3 eV": 0.34, "0 to 1.5 eV": 0.27}, "shares_at_the_fermi_level_percent": {"Pt 5d": 51, "Pd 4d": 17, "Mn 3d": 15, "the rest": 17}, "states_at_the_fermi_level_per_eV_per_atom_of_its_element": {"Mn 3d": 0.18, "Pd 4d": 0.6, "Pt 5d": 0.47}}, "ground_state": {"method": "r²SCAN", "program": "our DFT code", "energy_above_hull_meV_per_atom": 0, "magnetic_order": "ferrimagnetic"}, "notes_on_the_results": {"notes": ["Within 1.5 eV of the Fermi level the density of states, per eV and atom and averaged over about 0.1 eV, is highest (1.30) at −0.85 eV. Within 1.5 eV of the Fermi level it is lowest (0.16) at +0.90 eV."]}, "run_times": {"this_property": ["Our DFT code, r²SCAN single point with density of states (8 atoms, 441 k-points, 2,448-point k-mesh for the density of states, spin-polarised): 52 s on 16 vCPUs (AMD EPYC)."]}}